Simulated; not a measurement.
{"fragment": "SiH3SiH2", "formula": "Si2H5", "covered_by": "iPr-dad*, 1 in the cell, or 0.6 a nm²", "abbreviations": {"iPr-dad": "1,4-diisopropyl-1,4-diazabutadiene, C8H16N2"}, "face": "NiSi(111)", "about": "Part of a network of reactions for the thermal atomic layer deposition of NiSi on itself. The slab was cut from the crystal at rev-vdW-DF2's lattice (a = 5.156, b = 3.364, c = 5.600 Å), and is 8.2 Å thick, with its lowest 57% of atoms held and Ni and Si outermost. In rev-vdW-DF2 it had the lowest surface energy, by only 1 to 3%, of 39 endings of 9 low-index faces that aren't polar, each in its smallest cell, at chemical potentials midway between those of the film's equilibria with its two neighbouring solids. In rev-vdW-DF2's tests of this slab with Cl, CO and an adatom, a finer k-mesh than the energies' moved an energy of adsorption by up to 0.01 eV (0.8%), a wider cell (where the site was the same) by 0.009 eV (0.7%), and more held layers by 0.03 eV (2.3%), where the percentages are of those energies' mean size.", "method": "Plane-wave PAW DFT in our DFT code. rev-vdW-DF2 made the structures and vibrations, from starts that learned potentials proposed, and r²SCAN+rVV10, optB88-vdW and RPBE are single points on those structures. optB88-vdW is close kin to rev-vdW-DF2, so their agreement shows little. RPBE has no dispersion, so it binds large fragments too weakly, to the slab and to each other. A star marks what is adsorbed. Energies are electronic, with no zero-point energy unless they say so. PET-MAD ran with D3 dispersion. The slab is Ni56Si64, with its lowest 68 atoms held, in a cell of 1.54 nm² by 27.5 Å, with a dipole correction. Its k-mesh is 2×2 shifted for structures and 3×3 shifted for energies, which are extrapolated from a Gaussian smearing of 0.2 eV. Each energy had a search for lower electronic states. rev-vdW-DF2's also tested for a magnet, and the other methods have spin only where it found one. In a bond or a structure the slab's atoms are marked (s) and the layer's (l), and z is from the slab's highest atom under the layer alone. Atoms count as bonded within 1.22 times the sum of their covalent radii plus 0.1 Å, and hollows of different stacking aren't told apart. Wavenumbers are with the slab held still, so by the reduced mass the stretch of a bond to one of its atoms is too low, by up to about half where that atom is much the lighter. The layer is held still too, so the stretch of a heavy atom's bond to one of its light atoms can be several times too low. The layer's copies are spectators, and whatever the equation names is added to them. Every structure has that same count, which stay whole on the slab but are arranged anew, and its energy is taken against the layer alone, as its own search arranged it, which needn't be the lowest way. What is added can squeeze the spectators into the rest of a small cell, which can cost more than on a wide face at this coverage. Only a metal atom that is added, bare or in a complex, may bond to spectators, and not if one of its ligands is their like. Any other bond to one counts as another species, and so as another step. Whether such a layer would form, or last at a process's temperature, isn't tested here.", "the_layer_alone_in_rev-vdW-DF2": {"copies_by_their_bonds": {"C to 1 Si; N to 1 Si (×2)": 1}}, "known_errors": ["Against 9 binding energies of H, O and small molecules on Ru, Rh and Ir, derived from measurements, the mean absolute error was 0.33 eV (29% of the mean size) in rev-vdW-DF2, 0.49 (43%) in r²SCAN+rVV10, 0.33 (29%) in optB88-vdW and 0.29 (25%) in RPBE. In rev-vdW-DF2, all of them were too strong. RPBE's error is mostly that of NH₃ and two alkanes, which it binds too weakly or not at all. In rev-vdW-DF2, 7 differences between them of over 0.2 eV (0.61 on average) were 25% off, and 100% had the right sign. So rev-vdW-DF2 missed our pass mark (0.2 eV and 25%, with differences under 50% off and 85% right in sign). Trends between faces are barely tested. No measured case had a halogen, a precursor or a large ligand, or was on Mo or a compound.", "That check is of clean faces. Among spectators only two values were checked, water's binding among O on Ru and CO's barrier to burning among O on Rh (with 0.44 of a layer, against the measured 0.5), and the mean absolute error was 0.18 eV (20% of the mean size) in rev-vdW-DF2, 0.33 (37%) in r²SCAN+rVV10, 0.18 (21%) in optB88-vdW and 0.27 (30%) in RPBE. These are too few for a pass.", "A lower arrangement may exist. A fragment that is no step's reactant has seldom had such a start.", "Of 161 random states and tops on covered faces, a search twice as long from another seed found one lower by over 0.1 eV for 29 (18%), by 1.12 eV at most, and only a higher one for 25. It found one for 1 of the 2 that had none.", "In 14 random cases with no spin in the narrower cells, VASP's r²SCAN+rVV10 gave the saddles' heights over their two ends within 0.008 eV of this program's on average (1.0% of their mean size), and 0.04 eV at worst."], "search": "The learned potential PET-MAD relaxed 64 starts, and then 32 changes to the lowest. Some were set aside, as it broke up (2 starts). Another learned potential relaxed the lowest again. DFT relaxed 4 of the proposed structures.", "reaction": "2 SiH4(g) → SiH3SiH2* + 1.5 H2(g)", "its_energy_eV": {"covered": {"rev-vdW-DF2": -1.05, "r²SCAN+rVV10": -1.12, "optB88-vdW": -1.09, "RPBE": -0.34, "range": "0.78 eV, 87% of their mean size (0.07 eV without RPBE)", "signs": "agree"}, "clean": {"rev-vdW-DF2": -0.99, "r²SCAN+rVV10": -1.07, "optB88-vdW": -1.01, "RPBE": -0.38}}, "rise_from_the_clean_face_eV": {"rev-vdW-DF2": -0.06, "r²SCAN+rVV10": -0.05, "optB88-vdW": -0.08, "RPBE": 0.04, "range": "0.12 eV, of values near zero (0.03 eV without RPBE)", "signs": "differ, but only by RPBE's"}, "in_rev-vdW-DF2": {"bonded": "Si to 1 Si", "bonded_on_the_clean_face": "Si to 1 Si", "bonds_to_the_slab_Å": {"Si1–Si(s)": [2.36]}, "own_bonds_Å": {"Si1–H2": 1.5, "Si1–H3": 1.5, "Si1–Si4": 2.35, "Si4–H5": 1.5, "Si4–H6": 1.5, "Si4–H7": 1.5}, "bader_charge_e": -0.07, "bader_charges_e": {"Si1": 1.27, "H2": -0.64, "H3": -0.65, "Si4": 1.9, "H5": -0.66, "H6": -0.65, "H7": -0.65}, "work_function_eV": {"the_layer_alone": 3.88, "with_it": 3.99}, "wavenumbers_cm-1": "39 57 91 103 130 263 319 414 461 474 648 663 834 881 902 910 2097 2108 2119 2128 2141", "to_the_nearest_spectators_Å": ["H3–H(l) 2.62"], "structure_Å": "Si1 0.00 0.00 2.30; H2 0.45 -1.19 3.11; H3 -1.46 0.18 2.59; Si4 1.13 1.89 3.14; H5 2.61 1.67 3.15; H6 0.84 3.11 2.33; H7 0.69 2.15 4.55; Si(s) 0.37 -0.41 0.01; H(l) -3.15 -1.51 3.68"}, "notes": ["Some of the clean face's values are from a cell of another width."], "run_times": ["a search for a fragment's layers with the learned potential PET-MAD (276 atoms): 7,691 s on 16 vCPUs (AMD EPYC).", "anneals by molecular dynamics, and relaxations with a learned potential, and not DFT (146 atoms): 81 s on one shared H100.", "relaxations with a learned potential, and not DFT, 2 runs (146 to 153 atoms): 2 s each on one shared H100.", "rev-vdW-DF2 relaxation of a slab in our DFT code, 8 runs (146 to 153 atoms): 213 to 1,028 s each on 16 vCPUs (AMD EPYC, Intel Xeon).", "rev-vdW-DF2 single point on a slab in our DFT code, with a search for lower electronic states, 4 runs (146 to 153 atoms): 67 to 1,161 s each on 16 vCPUs (AMD EPYC).", "a search for a fragment's poses with the learned potential PET-MAD (127 atoms): 267 s on 16 vCPUs (AMD EPYC).", "a search for a fragment's poses among spectators with the learned potential PET-MAD (153 atoms): 735 s on 16 vCPUs (AMD EPYC).", "r²SCAN+rVV10 single point on a slab in our DFT code, with a search for lower electronic states, 2 runs (146 to 153 atoms): 376 to 491 s each on 16 vCPUs (AMD EPYC, Intel Xeon).", "optB88-vdW single point on a slab in our DFT code, with a search for lower electronic states, 2 runs (146 to 153 atoms): 128 to 332 s each on 16 vCPUs (AMD EPYC, Intel Xeon).", "RPBE single point on a slab in our DFT code, with a search for lower electronic states, 2 runs (146 to 153 atoms): 86 to 237 s each on 16 vCPUs (AMD EPYC, Intel Xeon).", "rev-vdW-DF2 force constants of an adsorbate by finite differences in our DFT code, 2 runs (153 atoms): 536 to 1,260 s each on 16 vCPUs (AMD EPYC, Intel Xeon)."]}